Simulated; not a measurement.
{"formula": "AlRuO4", "space_group": "P2_1/c", "property": "dielectric response", "method": {"name": "PBEsol+U (U = 3.5 eV on Ru) perturbation theory, at 0 K, in its magnetic order", "program": "dft", "known_error": "In our tests of PBEsol on magnetic insulators, nearly all with a U, the electronic permittivity was typically 17% above the measured one (17 crystals, whose mean errors ran from 5 to 40%), and the static one typically 15% off, mostly too high, and at worst by about 43% (19, many measured at room temperature), but no tested crystal had a moment on a 4d or 5d metal."}, "notes": ["The indices and the reflectance, at normal incidence, hold well below the gap and above the vibrations, and the polarisability is by Clausius and Mossotti's relation. A single permittivity is a mean over directions, and the single index and the reflectance follow from the mean electronic permittivity. The principal indices are listed lowest first, and the birefringence is their spread.", "Tensors have x along a and y in the plane of a and b, and a Born tensor is that of the atom at its site's listed position, with a row for each direction of the field. An element's sites are numbered in the structure's order.", "The listed frequencies are harmonic, at Γ and transverse, with each degenerate set given once. Stability away from Γ wasn't calculated.", "The remaining notes are on the crystal's structure and ground state.", "r²SCAN can choose the wrong magnetic order, or give one to a crystal that really has none."], "caution": "Some of these results are doubtful; see the notes after them.", "values": {"static_permittivity": 24.9, "electronic_permittivity": 11.8, "ionic_permittivity": 13.1, "refractive_index": 3.44, "principal_refractive_indices": [3.096, 3.504, 3.682], "birefringence": 0.586, "reflectance_below_the_gap": 0.302, "electronic_polarisability_Å3_per_formula_unit": 11.0, "static_permittivity_tensor": [[24.3, 0, 1.0], [0, 24.4, 0], [1.0, 0, 26.0]], "electronic_permittivity_tensor": [[10.0, 0, -1.2], [0, 12.3, 0], [-1.2, 0, 13.1]], "born_charges_e": [{"site": "Al", "mean": 3.62, "tensor": [[4.33, 1.77, 1.01], [0.75, 3.0, -1.45], [1.19, 0.25, 3.52]]}, {"site": "Ru", "mean": 6.52, "tensor": [[5.15, -0.21, -0.56], [1.26, 6.71, 1.52], [-0.65, -0.84, 7.71]]}, {"site": "O1", "mean": -2.3, "tensor": [[-2.91, 0.99, -0.87], [1.04, -1.93, -0.03], [-0.74, -0.08, -2.05]]}, {"site": "O2", "mean": -2.77, "tensor": [[-1.83, -0.93, 0.65], [-1.0, -2.92, 1.7], [0.47, 1.71, -3.56]]}], "infrared_active_frequencies_cm-1": [182, 215, 225, 235, 266, 339, 344, 361, 362, 374, 378, 465, 476, 494, 552, 574, 582, 619, 638, 680, 683], "permittivity_that_each_adds": [0.04, 0.2, 1.13, 0.15, 0.03, 0.66, 1.23, 1.35, 1.5, 0.3, 0.42, 0.01, 0.42, 2.39, 0.41, 0.45, 0.0, 1.17, 0.73, 0.23, 0.29], "other_optical_frequencies_cm-1": [147, 309, 311, 423, 441, 463, 529, 558, 638, 670, 712, 786], "highest_polar_longitudinal_frequency_cm-1": 756}, "structure": {"cell": {"a": 5.343, "b": 4.495, "c": 5.357, "beta": 114.05}, "sites": [["Al", "2a", 0, 0, 0], ["Ru", "2d", 0.5, 0, 0.5], ["O", "4e", 0.1496, 0.1975, 0.3456], ["O", "4e", 0.3424, 0.692, 0.6476]], "relaxed_in": "r²SCAN", "starting_structure": "a calculated one from the Alexandria database"}, "ground_state": {"method": "r²SCAN", "program": "dft", "energy_above_hull_meV_per_atom": 7, "magnetic_order": "antiferromagnetic"}, "notes_on_the_results": {"notes": ["Perturbation theory here doesn't take r²SCAN with spin, so the crystal was relaxed again in PBEsol+U, with a U of 3.5 eV on Ru. These results are for that crystal, and the structure that is given is the one from which it began. The new cell is the same size, and its gap on the k-mesh is 0.70 eV.", "Of the 13.1 that the ions add to the mean permittivity, 2.39 comes from the vibration at 494 cm⁻¹ (kinetic energy 69% Al and 27% O), 1.50 from that at 362 cm⁻¹ (43% Al, 37% O and 20% Ru) and 1.35 from that at 361 cm⁻¹ (64% O, 20% Al and 17% Ru). The lowest vibration that adds 0.1 or more is at 215 cm⁻¹ (53% Ru, 31% Al and 16% O), and adds 0.20. The polar vibrations' mean frequency, weighted by what each adds and taken over inverse squares, is 374 cm⁻¹.", "The lowest optical vibration's kinetic energy is 100% O, and the highest one's 100% O.", "With so narrow a gap the electronic permittivity can be far off.", "Whether it has a gap depends on its magnetic state, since it is a metal in at least one other that was tried.", "The structure's symmetry forbids piezoelectricity.", "A separate calculation in HSE06, on the structure that is given, gave a mean electronic permittivity of 7.52. HSE06 was usually the nearer to measurement in our tests on magnets, so this record's electronic permittivity and indices may be too high by more than its known error says. But with so narrow a gap HSE06's can be far off too.", "The remaining notes are on the crystal's structure and ground state.", "The crystal lies 7 meV per atom above another structure of this formula, one from our own calculations in space group I4_1md.", "Without a U, the gap in r²SCAN of a compound with moments on an open d shell can be several times too narrow.", "The ground state leaves out spin–orbit coupling, which is strong on Ru, and can change or remove the moments, and with them the order and any gap."]}, "run_times": {"this_property": ["PBEsol+U single point (24 atoms, 50 k-points, spin-polarised): 17 s on 4 vCPUs (AMD EPYC).", "PBEsol+U single point, 2 runs (24 atoms, spin-polarised): 14 s (192 k-points) and 21 s (180 k-points) on 16 vCPUs.", "PBEsol+U relaxation (24 atoms, 105 k-points, spin-polarised, 5 steps): 73 s on 16 vCPUs (Intel Xeon).", "PBEsol+U single point with band energies, 2 runs (24 atoms, 180 k-points, spin-polarised): 24 s (bands at 44 k-points) and 26 s (bands at 181 k-points) on 16 vCPUs (AMD EPYC).", "PBEsol+U DFPT Γ-point phonons, permittivity and Born charges with their ground state (24 atoms, 180 k-points, 720-point k-mesh for the field's response in a reduced basis, spin-polarised): 38 min on 32 vCPUs (Intel Xeon).", "Together these used 21 vCPU-hours."]}}